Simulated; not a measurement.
{"formula": "Ba2PtTiO6", "space_group": "Fm-3m", "property": "lattice thermal conductivity", "of": {"temperature_K": 300}, "method": {"name": "the phonons' Boltzmann equation with three-phonon, four-phonon and isotope scattering, and wave-like tunnelling between branches, on forces from r²SCAN", "program": "The DFT code, phono3py 4.13 and FourPhonon 1.3, with our own scripts for the force constants", "known_error": "In our test of r²SCAN near 300 K on 44 crystals that are bonded in three dimensions, it lay typically 13% above single crystals' measured values and 50% above polycrystals', and one in ten was off by a factor of 2."}, "notes": ["The crystal is taken as perfectly ordered, and any mixing of its elements on one kind of site, as in a solid solution, would usually lower the conductivity, and greatly if their masses differ widely.", "The conductivity is a mean over directions, for the perfect lattice as it is at 0 K, whether or not that survives to this temperature.", "The force constants were fitted to the forces in 52 randomly displaced supercells, with Born charges found by perturbation theory with r²SCAN.", "The strongest bonds set the cubic forces' share, which says little of a loosely held atom.", "The carriers' medians are weighted by the heat that each mode carries, and that of the free path needn't be the product of the other two. These medians follow whichever modes still carry the heat, so more scattering can raise them.", "Branches are counted from the lowest at each wavevector.", "The phonons' mesh has 729 wavevectors, and a listed mode's share of the heat is that of all its equivalent wavevectors together. The modes nearest Γ also stand for the longer waves that the mesh misses, so their shares, and those of the lowest frequencies, depend on the mesh.", "Tunnelling between branches is in the conductivity, and is left out of the shares of the heat and of the medians.", "Wavevectors q are in the reciprocal axes of the conventional cell.", "The values leave out spin–orbit coupling.", "The remaining notes are on the crystal's structure and ground state.", "In our tests on compounds of Rh, Ir, Pd, Pt or Au with oxygen or a halogen, the gap in r²SCAN was typically 30 to 50% narrower than HSE06's, which may itself be too wide."], "structure": {"cell": {"a": 8.018}, "sites": [["Ba", "8c", 0.25, 0.25, 0.25], ["Pt", "4a", 0, 0, 0], ["Ti", "4b", 0.5, 0.5, 0.5], ["O", "24e", 0.2536, 0, 0]], "relaxed_in": "r²SCAN", "starting_structure": "a calculated one from the Alexandria database"}, "values": {"conductivity_W_per_m_K": 7.5, "isotopically_pure_conductivity_W_per_m_K": 7.5, "conductivity_in_100_nm_grains_W_per_m_K": 4.9, "frequency_below_which_heat_is_carried_in_100_nm_grains_cm-1": {"50%": 89, "90%": 279}, "percent_of_heat_by_the_lowest_three_branches_in_100_nm_grains": 64, "lattice_thermal_diffusivity_mm2_per_s": 2.9, "isochoric_heat_capacity_MJ_per_m3_K": 2.61, "heat_carriers": {"median_free_path_nm": 46, "median_speed_km_per_s": 3.2, "median_lifetime_ps": 11, "percent_of_heat_capacity_that_carries_half_the_heat": 0.71}, "frequency_below_which_heat_is_carried_cm-1": {"50%": 74, "90%": 226}, "percent_of_heat_by_frequency_cm-1": {"0 to 50": 32, "50 to 100": 42, "100 to 150": 8, "150 to 200": 6, "200 to 250": 5, "250 to 300": 3, "300 to 350": 2, "over 350": 3}, "percent_of_heat_by_branch": {"1": 21, "2": 26, "3": 29, "4": 2, "5": 1, "6": 2, "7 to 30": 19}, "modes_that_carry_the_most_heat": [{"branch": 3, "at": "q = (1/9, 1/9, 1/9)", "equivalent_wavevectors": 8, "frequency_cm-1": 49, "speed_km_per_s": 6.0, "lifetime_ps": 37, "percent_of_heat": 12.1}, {"branch": 3, "at": "q = (1/3, 1/9, 1/9)", "equivalent_wavevectors": 24, "frequency_cm-1": 90, "speed_km_per_s": 5.2, "lifetime_ps": 11, "percent_of_heat": 5.6}, {"branch": 3, "at": "q = (2/9, 2/9, 0)", "equivalent_wavevectors": 12, "frequency_cm-1": 79, "speed_km_per_s": 5.6, "lifetime_ps": 14, "percent_of_heat": 4.3}, {"branch": 2, "at": "q = (2/9, 0, 0)", "equivalent_wavevectors": 6, "frequency_cm-1": 33, "speed_km_per_s": 3.5, "lifetime_ps": 53, "percent_of_heat": 4.0}, {"branch": 1, "at": "q = (2/9, 0, 0)", "equivalent_wavevectors": 6, "frequency_cm-1": 33, "speed_km_per_s": 3.5, "lifetime_ps": 53, "percent_of_heat": 4.0}, {"branch": 1, "at": "q = (1/9, 1/9, 1/9)", "equivalent_wavevectors": 8, "frequency_cm-1": 28, "speed_km_per_s": 3.3, "lifetime_ps": 38, "percent_of_heat": 3.8}, {"branch": 2, "at": "q = (1/9, 1/9, 1/9)", "equivalent_wavevectors": 8, "frequency_cm-1": 28, "speed_km_per_s": 3.3, "lifetime_ps": 38, "percent_of_heat": 3.8}, {"branch": 2, "at": "q = (1/3, 1/9, 1/9)", "equivalent_wavevectors": 24, "frequency_cm-1": 53, "speed_km_per_s": 3.2, "lifetime_ps": 18, "percent_of_heat": 3.6}], "heat_capacity_weighted_anharmonic_linewidth_percent_of_frequency": 2.1, "cubic_forces_at_classical_thermal_displacements_percent_of_harmonic": 16, "four_phonon_percent_of_heat_carrying_phonons_scattering": 4, "tunnelling_percent_of_conductivity": 5}, "ground_state": {"method": "r²SCAN", "program": "dft", "energy_above_hull_meV_per_atom": 19, "magnetic_order": "none"}, "notes_on_the_results": {"notes": ["The conductivity would be 4% higher without four-phonon scattering, and 1% lower in the relaxation-time approximation.", "Our own correction for the longest sound waves, which phono3py's mesh samples poorly, gives 15% of the conductivity.", "The grains' walls are taken to scatter every phonon. The conductivity in grains includes 0.40 W/(m K) of tunnelling, which was calculated again with the walls' scattering added to the modes' widths.", "Tunnelling isn't calculated again for the mean values without four-phonon scattering and with one isotope of each element, but is held at 0.40 W/(m K).", "By the fitted force constants, the lowest optical mode at Γ is 132 cm⁻¹, with 100% of its kinetic energy on Ba; and the lowest mode of the waves that double the cell, at L, is 97 cm⁻¹, moving the atoms mostly across the wavevector, with 87% of its kinetic energy on Ba. A mode can be low because its atoms are heavy, so these shares needn't show which atom is held most loosely.", "A separate calculation of its harmonic spectrum, by frozen waves, found no imaginary mode at its own wavevectors."]}, "run_times": {"this_property": ["Drawing of randomly displaced supercells: 1 s on 4 vCPUs (AMD EPYC).", "r²SCAN single point, 24 runs: from 8 s (50 atoms, 9 k-points) to 13 s (30 atoms, 36 k-points) on 16 vCPUs (AMD EPYC), summing to 4.2 min.", "r²SCAN single point, 32 runs: from 12 s (30 atoms, 12 k-points) to 25 s (50 atoms, 2×2×2 k-mesh) on 4 vCPUs (AMD EPYC), summing to 10 min.", "r²SCAN DFPT permittivity and Born charges with their ground state (10 atoms, 6×6×6 k-mesh, further k-points of its own for the field's response): 16 s on 16 vCPUs (AMD EPYC).", "phono3py and FourPhonon, phonon Boltzmann transport with three-phonon scattering and randomly sampled four-phonon processes, after a fit of force constants to given forces (10 atoms, 729 three-phonon q-points): 41 s on 16 vCPUs (Intel Xeon).", "Together these used 2.0 vCPU-hours."]}}